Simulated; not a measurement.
{"formula": "Pd5AuGa6", "space_group": "Cmmm", "property": "Mössbauer parameters", "of": {"nucleus": "197Au"}, "method": {"name": "r²SCAN", "program": "dft", "known_error": "Those of linear gold(I) were 11 to 38% too small, and those of square-planar gold(III) up to 1.9 mm/s off, most of all where the measured one is near zero."}, "notes": ["Spin–orbit coupling is left out, which can move the gradients at and beside Au. In our tests it moved some heavy elements' by next to nothing, and Bi's in Bi₂Se₃ by over half.", "The line was fitted to shifts from −1.47 to +2.45 mm/s, so one outside that range may be further off."], "structure": {"cell": {"a": 4.376, "b": 13.254, "c": 6.177}, "sites": [["Pd", "2a", 0, 0, 0], ["Pd", "4i", 0, 0.3388, 0], ["Pd", "4j", 0, 0.3304, 0.5], ["Au", "2d", 0, 0, 0.5], ["Ga", "4l", 0, 0.5, 0.2461], ["Ga", "8n", 0, 0.1708, 0.2442]], "relaxed_in": "r²SCAN", "starting_structure": "a calculated one from the Alexandria database"}, "values": {"sites": {"Au": {"isomer_shift_mm_per_s": null, "quadrupole_splitting_mm_per_s": 0.25, "Vzz_1e21_V_per_m2": 2.29, "asymmetry": 0.39, "Vzz_axis": "along b"}}}, "ground_state": {"method": "r²SCAN", "program": "dft", "energy_above_hull_meV_per_atom": 115, "magnetic_order": "none"}, "notes_on_the_results": {"notes": ["The parameters are for atoms at rest. Velocities are for the γ ray of 77.3 keV. The splitting has the sign of eQVzz, for the ground level's tabulated quadrupole moment Q of +547 mb (Stone, IAEA, INDC(NDS)-0833, 2021).", "At Au the isomer shift comes out as +2.46 mm/s.", "At Au, a coarser mesh of k-points changes the quadrupole splitting by 0.03 mm/s.", "By Löwdin's projections in the DFT code, Au's d orbitals hold 9.58 electrons, and dxy + dx²−y² − (dxz + dyz)/2 − dz² is −0.02, with z along the axis of Vzz. These counts move charge from anions to cations, so they compare only between sites with like neighbours, and to about 0.03 electron. A positive imbalance makes Vzz more positive, but uneven p orbitals, which aren't counted, often outweigh it.", "The isomer shift is against a source in Pt, from the density at the nucleus by a straight line that is fitted to the measured shifts of 12 sites. It misses those by nearly a fifth of their range, so the shift isn't given as a value.", "The remaining notes are on the crystal's structure and ground state.", "The crystal's relaxation began in space group C2/m with 12 atoms in the primitive cell, and ended within 0.03 Å of the higher symmetry of space group Cmmm."]}, "run_times": {"this_property": ["r²SCAN single point with electric field gradients (12 atoms, 1,050 k-points): 62 s on 4 vCPUs (Intel Xeon).", "r²SCAN single point with electric field gradients on a coarser k-mesh as a check (12 atoms, 480 k-points): 55 s on 4 vCPUs (Intel Xeon).", "r²SCAN single point (12 atoms, 480 k-points): 44 s on 4 vCPUs (AMD EPYC).", "Together these used 11 vCPU-minutes."]}}